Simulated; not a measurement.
{"formula": "NiCr2O4", "space_group": "Cm", "property": "relaxed structure and ground state", "method": {"name": "r²SCAN+rVV10", "program": "dft", "in_general": "The crystal is relaxed with density functional theory in a plane-wave PAW code, using r²SCAN+rVV10, with spin. That is r²SCAN, a meta-GGA functional, with the nonlocal rVV10 term for dispersion forces. DFT starts from a learned potential's guess (PET-MAD or PET-OMat) where that lies near the starting structure, and from the starting structure too where the guess goes far. A few collinear magnetic orders are tried wherever a moment survives, and the relaxation keeps the starting symmetry unless such an order lowers it. All this is at 0 K, for perfectly ordered crystals, without zero-point energy, spin–orbit coupling or a Hubbard U."}, "caution": "Some of these results are doubtful; see the notes after them.", "structure": {"cell": {"a": 9.934, "b": 5.848, "c": 6.064, "beta": 126.88}, "sites": [["Ni", "2a", 0, 0, 0], ["Ni", "2a", 0.2771, 0, 0.7804], ["Cr", "2a", 0.6353, 0, 0.3889], ["Cr", "2a", 0.6402, 0, 0.8947], ["Cr", "4b", 0.3877, 0.2509, 0.3911], ["O", "2a", 0.3894, 0, 0.1767], ["O", "2a", 0.3923, 0, 0.6118], ["O", "2a", 0.8847, 0, 0.6053], ["O", "2a", 0.8865, 0, 0.1722], ["O", "4b", 0.1362, 0.2752, 0.6408], ["O", "4b", 0.1377, 0.277, 0.1419]], "relaxed_in": "r²SCAN+rVV10", "starting_structure": "a measured one from the Crystallography Open Database", "before_relaxation": {"space_group": "Fd-3m", "origin_choice": 2, "cell": {"a": 8.309}, "sites": [["Ni", "8a", 0.125, 0.125, 0.125], ["Cr", "16d", 0.5, 0.5, 0.5], ["O", "32e", 0.2615, 0.2615, 0.2615]]}}, "values": {"volume_Å3_per_atom": 10.06, "density_g_per_cm3": 5.34, "formation_energy_eV_per_atom": -2.085, "cohesive_energy_eV_per_atom": 5.48, "band_gap_eV": 1.1, "least_direct_gap_eV": 1.15, "magnetic_order": "antiferromagnetic", "net_spin_moment_μB_per_formula_unit": 0.0, "largest_atomic_spin_moment_μB": 2.36}, "measured": ["Measured at 302 K, in space group Fd-3m: a = 8.309 Å (Ueno et al., Acta Crystallographica C, 1999; COD 2009226). The relaxed volume is 1.8% smaller. The relaxed crystal is less symmetric than the measured one: its cell's shape differs by strains of up to 3.9%, and its atoms are displaced by up to 0.12 Å."], "notes_on_the_results": {"notes": ["Relaxed NiCr₂O₄: space group Cm, which is within 0.1 Å of space group Imma, 14 atoms in the primitive cell, 10.06 Å³ per atom, 5.34 g/cm³", "The crystal began in space group Fd-3m with 14 atoms in the primitive cell, and lost some of that symmetry.", "Neighbours: Ni1 and Ni2 have 4 O at 1.94 to 1.96 Å [NiO₄ tetrahedron, angles 104 to 125°]. Cr1, Cr2 and Cr3 have 6 O at 1.96 to 2.01 Å [CrO₆ octahedron, angles 81 to 98°]. O1, O2, O3, O4, O5 and O6 have 1 Ni at 1.94 to 1.96 Å and 3 Cr at 1.96 to 2.01 Å. The shortest Cr–Cr distance is 2.87 Å, Ni–Cr 3.23 Å and Ni–Ni 3.42 Å.", "Formation energy: −2.085 eV per atom, from ferromagnetic fcc Ni (space group Fm-3m), antiferromagnetic bcc Cr (space group Im-3m) and O₂ molecules.", "Magnetism: undecided, since the states that were compared may fill their orbitals differently. The results here are for the one that ends lowest, which is antiferromagnetic, with no net moment. Spins are opposed in all of the Cr1–Cr3 pairs at 2.87 Å and in all of the Cr2–Cr3 pairs at 2.89 Å. The moments within atomic spheres, whose radii are about 0.4 of each atom's shortest bond and so grow with it, are Ni2 ±1.55, Ni1 ±1.57, Cr3 ±2.36, Cr2 ±2.35, Cr1 ±2.35, O5 ±0.06, O6 ±0.06, O1 ±0.03, O4 ±0.05 μB.", "This is the lowest state found from 20 collinear starts. On the structure to which parallel spins first relaxed, rougher runs with fewer k-points give the states these energies in meV per Ni or Cr atom, by the share of pairs that are opposed: this order (7/12 of Cr–Cr at 2.93 Å and 1/4 of Ni–Ni at 3.59 Å), −241; 2/3 of Cr–Cr at 2.93 Å and half of Ni–Ni at 3.59 Å, −237; 2/3 of Cr–Cr at 2.93 Å and all of Ni–Ni at 3.59 Å, −228; Cr opposed to Ni, −124; parallel, 0. With each relaxed and with the full k-points, this state lies 88 meV per Ni or Cr atom below parallel spins. The list leaves out further states, from −224 up. In the list, the states at −124 and 0 are metals.", "The starting symmetry leaves electrons in a partly filled degenerate level, which this order's lower symmetry splits. Parallel spins weren't found with it split alike, so the difference between the two isn't a coupling of spins alone, and isn't counted as one.", "The list is from before parallel spins gained 173 meV per Ni or Cr atom, so its differences hold much of that gain, and aren't couplings of the spins.", "Band gap (r²SCAN+rVV10): 1.10 eV, indirect. The least direct gap is 1.15 eV. That is in the zone of the magnetic cell, which is twice as large as the crystal's primitive cell and folds its bands."]}, "run_times": {"this_calculation": ["r²SCAN+rVV10 single point, 9 runs (14 atoms, spin-polarised): from 12 s to 28 s (both of those: 5×5×5 k-mesh, light settings) on 4 vCPUs (Intel Xeon), summing to 3.1 min.", "r²SCAN+rVV10 single point (14 atoms, 9×9×9 k-mesh, spin-polarised): 15 s on 16 vCPUs (Intel Xeon).", "r²SCAN+rVV10 relaxation, 4 runs (spin-polarised): from 32 s (14 atoms, 5×5×5 k-mesh, 6 steps) to 3.0 min (28 atoms, 36 k-points, 7 steps) on 16 vCPUs (AMD EPYC), summing to 4.9 min.", "r²SCAN+rVV10 single point, 6 runs (14 atoms, 5×5×5 k-mesh, light settings): from 6 s to 21 s (spin-polarised) on 4 vCPUs (Intel Xeon), summing to 88 s.", "r²SCAN+rVV10 single point, 16 runs (spin-polarised): from 6 s (14 atoms, 5×5×5 k-mesh, light settings) to 82 s (28 atoms, 256 k-points) on 16 vCPUs, summing to 7.0 min.", "r²SCAN+rVV10 relaxation, 5 runs (spin-polarised): from 10 s (14 atoms, 5×5×5 k-mesh, 8 steps) to 65 s (28 atoms, 64 k-points, 9 steps) on 16 vCPUs (AMD EPYC), summing to 2.9 min.", "r²SCAN+rVV10 single point with band energies, 2 runs (28 atoms, 256 k-points, spin-polarised): 57 s (bands at 33 k-points) and 2.1 min (bands at 86 k-points) on 16 vCPUs.", "Together these used 5.1 vCPU-hours."]}}